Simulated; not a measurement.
{"formula": "Ti5Ir4Ga", "space_group": "P4/mmm", "property": "Mössbauer parameters", "of": {"nucleus": "193Ir"}, "method": {"name": "r²SCAN", "program": "our DFT code", "known_error": "In our tests its isomer shifts missed 7 measured ones by 0.12 mm/s on average, of a range of 2.5, but none was in an alloy."}, "notes": ["The parameters are for atoms at rest. They are calculated with harder PAW data than usual. Velocities are for the γ ray of 73 keV. The splitting has the sign of eQVzz, for the ground level's tabulated quadrupole moment Q of +751 mb (Stone, IAEA, INDC(NDS)-0833, 2021). A site's number counts its element's sites in the structure's order.", "The hyperfine field rests on the calculated magnetic order, leaves out its orbital and dipolar parts, which can be as large, and isn't given as a value. It has hardly been tested at this nucleus, and may be several times off.", "The isomer shift is against Ir metal, from the density at the nucleus by a straight line that is fitted to the measured shifts of 7 sites. So few sites make the known error itself unsure, and five of them are complex ions, which we calculated in salts of our own choice. We have compared this nucleus's splitting with measurement in only one oxide, where they agreed.", "Spin–orbit coupling is left out, which can move the gradients at and beside Ir. In our tests it moved some heavy elements' by next to nothing, and Bi's in Bi₂Se₃ by over half.", "The gradients are those of the magnetic state, whose order, uneven filling of the orbitals or slight distortion can give a site a gradient or an asymmetry that the structure's symmetry forbids.", "In our repeats, our DFT code's and VASP's largest splittings of this nucleus differed by over a quarter in 8 of 34 crystals."], "caution": "The crystal's structure or ground state is in some doubt; see the notes after the results.", "structure": {"cell": {"a": 3.238, "c": 14.353}, "sites": [["Ti", "1a", 0, 0, 0], ["Ti", "2g", 0, 0, 0.1984], ["Ti", "2g", 0, 0, 0.397], ["Ir", "2h", 0.5, 0.5, 0.1005], ["Ir", "2h", 0.5, 0.5, 0.3013], ["Ga", "1d", 0.5, 0.5, 0.5]], "relaxed_in": "r²SCAN", "starting_structure": "a calculated one from the Alexandria database"}, "values": {"sites": {"Ir1": {"isomer_shift_mm_per_s": 1.47, "contact_hyperfine_field_T": null}, "Ir2": {"isomer_shift_mm_per_s": 1.48, "contact_hyperfine_field_T": null}}, "mean_isomer_shift_mm_per_s": 1.47}, "ground_state": {"method": "r²SCAN", "program": "our DFT code", "energy_above_hull_meV_per_atom": 99, "magnetic_order": "ferromagnetic", "kind_of_order_is_decided_in_this_method": false}, "notes_on_the_results": {"notes": ["At Ir1 the calculation gives a contact hyperfine field of −0.3 T, counted as positive along the crystal's net spin moment.", "At Ir2 the calculation gives a contact hyperfine field of −4.9 T, counted as positive along the crystal's net spin moment.", "By Löwdin's projections, Ir1's d orbitals hold 8.03 electrons, and dxy + dx²−y² − (dxz + dyz)/2 − dz² is +0.07, with z along the axis of Vzz; Ir2's d orbitals hold 8.02 electrons, and dxy + dx²−y² − (dxz + dyz)/2 − dz² is +0.05, with z along the axis of Vzz. These counts move charge from anions to cations, so they compare only between sites with like neighbours, and to about 0.03 electron. A positive imbalance makes Vzz more positive, but uneven p orbitals, which aren't counted, often outweigh it.", "The remaining notes are on the crystal's structure and ground state.", "The magnetic order is undecided, since the lowest states are too close to rank with confidence. DFT often gives a metal weak moments that the real one lacks, so this one's may not be real."]}, "run_times": {"this_property": ["Our DFT code, r²SCAN single point with electric field gradients, 2 runs (10 atoms, spin-polarised, 800 eV cutoff): 4.0 min (1,176 k-points) and 6.9 min (2,592 k-points) on 16 vCPUs (Intel Xeon).", "Our DFT code, r²SCAN single point (10 atoms, 576 k-points, spin-polarised): 4.2 min on 4 vCPUs (Intel Xeon).", "Together these used 3.2 vCPU-hours."]}}